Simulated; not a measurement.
{"material": "amorphous SiO₂/largely crystalline HfO₂ with an oxide layer of Ba", "family": "dipole layers between amorphous silica and largely crystalline hafnia", "design": {"dopant": "Ba", "codopant": null, "share": 50}, "added_cations_1e14_per_cm2": {"Ba": 7.26}, "method": "Learned potentials made this structure. NEP89 quenched the two films, and PET-MAD relaxed them, and then, with every mass set to 25 u, melted the middle of the stack at 5000 K, held it at 3200 K for 4.5 ps, cooled it to 1400 K in 9 ps and then to 100 K, and relaxed it. r²SCAN at 500 eV (PAW, Γ point, dipole correction) then relaxed it for up to 12 steps, towards 0.12 eV/Å. Atoms tagged 0 stayed where the potentials put them, and those tagged 2 moved as one body. The undoped stacks' and crystalline oxides' values were calculated beforehand in the DFT code, with the same PAW files. A threshold shift is the vacuum step of a blank, which is the same stack with a layer of HfO₂, less this stack's.", "check_against_measurements": "This method missed its check: for six elements, differences between mean shifts were 0.32 V off, where 0.25 was allowed and predicting no change gives 0.44. That supports a large change's direction, and not its size. The other quantities are unchecked. No measured shift was compared for Ba.", "limits": "There is no silicon channel, gate metal or fixed charge, and the layer was put at the interface by hand. The potentials have no explicit long-range electrostatics. PET-MAD's energies favour large dipoles more than r²SCAN's do, so it probably exaggerates differences between layers. The slab's free faces can set its gap. The melt's height is fixed by an assumed volume for each oxide, which the added thickness mostly repeats.", "note": "This is one small glass. Its step scatters from glass to glass by 0.6 to 1.2 V, depending on the layer, so only the mean of many is a prediction. A state's shares are as the DFT code divides it among the atoms, and another division would give other shares.", "zero_of_the_shifts": "The blank only adds HfO₂ to HfO₂, which should shift nothing, yet its vacuum step lies 0.26 ± 0.05 V from that of the stack with no layer, for an unknown cause. So the zero of these shifts is unsure by about that much, and those from the blank were mostly more negative than the measured ones.", "threshold_shift_of_all_cells_V": {"mean": -1.329, "standard_error": 0.079, "cells": 126, "mean_from_the_stack_with_no_layer": -1.066}, "r2SCAN": {"vacuum_step_hafnia_less_silica_eV": 0.369, "slab_gap_eV": 3.642, "highest_filled_state_shares": {"Si": 0.0, "O": 0.95, "Hf": 0.05, "Ba": 0.0}, "lowest_empty_state_shares": {"Si": 0.15, "O": 0.64, "Hf": 0.03, "Ba": 0.18}, "threshold_shift_V": -2.451, "largest_force_left_eV_per_angstrom": 0.112, "dopants": {"Ba": {"effective_coordination_number": 5.49, "oxygen_bond_angstrom": 2.699, "share_of_its_oxygens_on_Si": 0.56, "share_of_its_oxygens_on_Hf": 0.47}}, "Si_O_Si_bridges": 43, "oxygens_on_one_Si": 10, "O_O_bonds": 0}, "structure_from_the_learned_potentials": {"cell_angstrom": [10.5, 10.5, 30.0], "elements": "Si Si Si O O Si O Si O O O O O Si O Si O Si O O O Si O O Si O O O O O Si Si Si O Si Si O Si O O O O Si O Si O O O O O Si Si O O O Si Si O O O Si O O Si O O O O O O O O Hf O O O Hf O O O O O O O O O O O Hf Hf O O O O Hf O Hf Hf Hf Hf Hf O O O O Hf O Hf O Hf Hf O O O O Hf O O Hf O Hf Hf Hf O O Hf Hf O Hf Hf O O O O Hf O O O O O O O O O O O Ba O Ba Ba Ba O Ba Ba O O Ba O O Ba", "tags": "1000001001111010101000100000111111001100000110100011111111101111011010001222122122122221111112211121212112121222112111222112211122122121112212211111111111111111", "positions_angstrom": [[3.459, 4.978, 11.509], [4.351, 6.326, 8.984], [2.448, 8.462, 8.135], [2.838, 4.144, 6.295], [7.627, 9.33, 5.437], [5.653, 1.527, 7.885], [5.003, 0.902, 9.208], [7.677, 0.293, 6.132], [6.146, 0.677, 6.565], [9.595, 2.21, 12.411], [8.433, 9.936, 11.996], [4.255, 6.043, 10.575], [9.203, 4.646, 11.726], [7.079, 5.138, 6.238], [7.627, 8.786, 14.193], [1.261, 4.443, 6.545], [2.538, 2.028, 9.121], [0.442, 7.311, 6.486], [7.472, 6.355, 15.149], [1.574, 8.473, 6.752], [0.241, 3.421, 5.744], [9.214, 2.897, 6.06], [8.228, 6.85, 12.644], [8.537, 1.519, 5.401], [8.112, 7.9, 6.067], [5.745, 7.101, 8.826], [7.882, 7.853, 7.688], [10.353, 6.924, 7.937], [3.368, 0.164, 11.002], [0.323, 0.274, 11.167], [10.488, 7.682, 9.417], [9.355, 10.219, 10.699], [8.857, 6.159, 11.333], [10.289, 6.749, 10.765], [7.291, 6.694, 8.677], [4.309, 4.074, 6.974], [5.591, 7.178, 13.471], [7.176, 7.272, 13.841], [3.362, 9.729, 8.483], [4.557, 2.524, 7.286], [8.149, 4.062, 5.676], [8.451, 0.153, 7.55], [8.473, 1.536, 8.418], [9.494, 8.944, 9.717], [3.408, 0.59, 9.491], [7.405, 5.312, 7.829], [1.48, 8.288, 9.447], [3.285, 7.091, 8.049], [7.002, 2.208, 8.488], [9.685, 7.836, 5.633], [4.136, 6.586, 14.136], [8.667, 3.5, 12.822], [7.864, 6.441, 10.124], [2.258, 4.475, 10.494], [7.807, 0.786, 14.256], [8.656, 10.048, 13.687], [2.97, 2.68, 13.337], [8.727, 1.004, 9.923], [1.75, 2.035, 12.372], [4.376, 4.826, 8.408], [0.397, 1.886, 11.531], [7.094, 3.296, 12.715], [3.923, 1.473, 13.786], [1.61, 3.418, 9.403], [0.984, 4.418, 8.165], [3.138, 7.767, 14.601], [3.216, 5.965, 12.796], [9.368, 2.627, 7.658], [10.189, 9.82, 14.096], [7.318, 6.586, 5.503], [1.026, 5.926, 5.907], [5.529, 4.662, 6.048], [1.337, 9.891, 20.508], [3.819, 6.394, 22.776], [6.306, 1.148, 24.536], [3.819, 9.894, 22.778], [9.224, 0.991, 19.173], [6.348, 6.394, 22.579], [1.101, 6.39, 22.6], [5.202, 4.676, 20.934], [6.305, 4.646, 24.533], [3.506, 1.14, 24.596], [0.11, 6.329, 15.854], [8.746, 8.142, 24.599], [1.06, 4.641, 24.556], [6.306, 8.151, 24.529], [9.075, 2.887, 22.784], [10.245, 2.89, 19.025], [3.91, 8.213, 19.353], [8.852, 6.353, 16.618], [7.592, 4.419, 20.255], [2.341, 4.648, 20.222], [5.18, 8.207, 20.958], [6.348, 9.901, 22.575], [2.358, 6.391, 24.179], [7.629, 8.066, 20.72], [1.392, 6.404, 20.396], [9.252, 4.707, 19.235], [10.193, 1.139, 23.079], [6.541, 9.906, 20.469], [7.599, 9.892, 24.164], [2.502, 8.158, 20.831], [1.102, 9.892, 22.598], [7.614, 1.39, 20.348], [5.229, 2.576, 18.733], [2.357, 2.89, 24.179], [9.07, 8.245, 17.198], [10.19, 4.639, 23.082], [5.228, 9.903, 18.882], [7.598, 6.392, 24.166], [2.357, 9.891, 24.18], [9.075, 9.89, 22.782], [0.015, 9.834, 18.948], [5.126, 1.102, 20.934], [6.35, 2.89, 22.576], [1.339, 2.888, 20.374], [2.433, 2.431, 18.603], [2.705, 9.878, 18.82], [7.598, 2.888, 24.165], [3.506, 8.141, 24.595], [4.937, 4.644, 23.06], [6.22, 2.924, 20.451], [6.463, 6.342, 20.348], [1.103, 2.886, 22.597], [3.821, 2.893, 22.78], [9.111, 8.132, 19.318], [3.814, 1.108, 19.256], [2.499, 6.963, 18.594], [4.936, 8.145, 23.058], [4.938, 1.144, 23.059], [10.471, 1.081, 20.922], [1.062, 8.143, 24.556], [8.744, 4.638, 24.597], [10.432, 6.392, 18.928], [10.191, 8.142, 23.081], [5.209, 6.7, 18.856], [2.494, 1.138, 20.784], [10.449, 8.149, 20.921], [1.062, 1.143, 24.556], [8.748, 1.138, 24.598], [10.425, 4.677, 20.953], [9.076, 6.391, 22.787], [3.505, 4.643, 24.594], [8.756, 1.309, 17.304], [0.344, 2.791, 10.192], [9.12, 3.979, 14.286], [2.236, 9.804, 13.034], [8.811, 4.439, 17.248], [0.756, 5.565, 13.676], [5.909, 1.164, 12.035], [1.193, 8.459, 16.737], [2.151, 3.516, 14.425], [6.534, 3.741, 15.202], [3.68, 4.743, 17.927], [7.956, 6.434, 18.783], [4.521, 5.423, 15.165], [10.452, 2.66, 16.103], [3.925, 3.582, 12.231], [7.96, 9.823, 19.032], [7.132, 10.07, 16.612]]}, "structure_after_r2SCAN": {"cell_angstrom": [10.5, 10.5, 30.0], "elements": "Si Si Si O O Si O Si O O O O O Si O Si O Si O O O Si O O Si O O O O O Si Si Si O Si Si O Si O O O O Si O Si O O O O O Si Si O O O Si Si O O O Si O O Si O O O O O O O O Hf O O O Hf O O O O O O O O O O O Hf Hf O O O O Hf O Hf Hf Hf Hf Hf O O O O Hf O Hf O Hf Hf O O O O Hf O O Hf O Hf Hf Hf O O Hf Hf O Hf Hf O O O O Hf O O O O O O O O O O O Ba O Ba Ba Ba O Ba Ba O O Ba O O Ba", "tags": "1000001001111010101000100000111111001100000110100011111111101111011010001222122122122221111112211121212112121222112111222112211122122121112212211111111111111111", "positions_angstrom": [[3.377, 5.015, 11.512], [4.351, 6.326, 8.984], [2.448, 8.462, 8.135], [2.838, 4.144, 6.295], [7.627, 9.33, 5.437], [5.653, 1.527, 7.885], [4.978, 0.914, 9.197], [7.677, 0.293, 6.132], [6.146, 0.677, 6.565], [9.428, 2.249, 12.348], [8.347, 9.925, 11.929], [4.238, 6.025, 10.568], [9.22, 4.714, 11.76], [7.079, 5.138, 6.238], [7.426, 8.845, 14.095], [1.261, 4.443, 6.545], [2.505, 2.039, 9.07], [0.442, 7.311, 6.486], [7.284, 6.394, 14.982], [1.574, 8.473, 6.752], [0.241, 3.421, 5.744], [9.214, 2.897, 6.06], [8.169, 6.95, 12.567], [8.537, 1.519, 5.401], [8.112, 7.9, 6.067], [5.745, 7.101, 8.826], [7.882, 7.853, 7.688], [10.353, 6.924, 7.937], [3.299, 0.242, 10.988], [0.264, 0.314, 11.218], [10.486, 7.702, 9.414], [9.326, 10.233, 10.697], [8.856, 6.204, 11.331], [10.291, 6.798, 10.772], [7.291, 6.694, 8.677], [4.309, 4.074, 6.974], [5.469, 7.208, 13.261], [7.031, 7.326, 13.699], [3.362, 9.729, 8.483], [4.557, 2.524, 7.286], [8.149, 4.062, 5.676], [8.451, 0.153, 7.55], [8.473, 1.536, 8.418], [9.508, 8.98, 9.686], [3.376, 0.614, 9.469], [7.405, 5.312, 7.829], [1.483, 8.291, 9.44], [3.285, 7.091, 8.049], [7.002, 2.208, 8.488], [9.685, 7.836, 5.633], [4.034, 6.708, 14.024], [8.594, 3.584, 12.835], [7.894, 6.425, 10.09], [2.223, 4.482, 10.469], [7.453, 0.845, 14.033], [8.413, 10.126, 13.615], [2.836, 2.768, 13.412], [8.728, 1.017, 9.907], [1.611, 2.15, 12.434], [4.376, 4.826, 8.408], [0.288, 1.938, 11.561], [7.016, 3.495, 12.71], [3.755, 1.523, 13.839], [1.578, 3.412, 9.404], [0.984, 4.418, 8.165], [3.109, 7.965, 14.429], [3.065, 6.043, 12.735], [9.368, 2.627, 7.658], [9.925, 10.021, 14.153], [7.318, 6.586, 5.503], [1.026, 5.926, 5.907], [5.529, 4.662, 6.048], [0.611, 10.257, 20.254], [3.089, 6.752, 22.513], [5.576, 1.506, 24.272], [3.089, 10.252, 22.514], [8.462, 1.343, 18.943], [5.619, 6.753, 22.315], [0.372, 6.748, 22.336], [4.466, 5.04, 20.658], [5.575, 5.004, 24.269], [2.777, 1.499, 24.332], [-0.179, 6.72, 15.713], [8.016, 8.5, 24.335], [0.331, 4.999, 24.292], [5.576, 8.509, 24.265], [8.346, 3.246, 22.52], [9.531, 3.207, 18.853], [3.197, 8.57, 19.084], [8.579, 6.648, 16.499], [6.847, 4.724, 19.99], [1.623, 4.99, 19.937], [4.45, 8.574, 20.686], [5.618, 10.26, 22.311], [1.628, 6.75, 23.915], [6.9, 8.434, 20.47], [0.7, 6.764, 20.108], [8.541, 5.033, 19.06], [9.463, 1.497, 22.815], [5.798, 10.261, 20.206], [6.869, 10.251, 23.9], [1.79, 8.526, 20.563], [0.373, 10.251, 22.334], [6.855, 1.732, 20.092], [4.502, 2.931, 18.462], [1.628, 3.248, 23.915], [8.437, 8.574, 16.963], [9.46, 4.997, 22.818], [4.505, 10.27, 18.593], [6.869, 6.75, 23.902], [1.628, 10.25, 23.916], [8.345, 10.248, 22.518], [-0.709, 10.218, 18.679], [4.374, 1.453, 20.658], [5.62, 3.249, 22.312], [0.639, 3.245, 20.144], [1.679, 2.756, 18.288], [1.974, 10.242, 18.54], [6.868, 3.247, 23.901], [2.776, 8.5, 24.332], [4.207, 5.002, 22.796], [5.46, 3.277, 20.209], [5.744, 6.694, 20.099], [0.373, 3.244, 22.333], [3.091, 3.251, 22.516], [8.385, 8.481, 19.087], [3.095, 1.465, 18.97], [1.797, 7.316, 18.345], [4.206, 8.504, 22.794], [4.208, 1.502, 22.795], [9.733, 1.407, 20.672], [0.332, 8.501, 24.292], [8.015, 4.997, 24.333], [9.725, 6.719, 18.614], [9.462, 8.5, 22.817], [4.527, 7.083, 18.588], [1.772, 1.504, 20.506], [9.738, 8.494, 20.637], [0.332, 1.501, 24.292], [8.018, 1.496, 24.334], [9.728, 5.054, 20.7], [8.346, 6.749, 22.523], [2.775, 5.001, 24.33], [8.017, 1.713, 17.057], [0.308, 2.79, 10.182], [9.106, 4.018, 14.283], [2.172, 9.908, 13.036], [8.343, 4.73, 17.055], [0.656, 5.661, 13.728], [5.788, 1.404, 12.035], [0.531, 9.026, 16.532], [2.053, 3.621, 14.509], [6.456, 3.842, 15.345], [3.062, 5.108, 17.605], [7.284, 6.748, 18.596], [4.358, 5.592, 15.111], [10.201, 2.824, 16.254], [3.813, 3.636, 12.291], [7.233, 10.162, 18.768], [6.476, 10.277, 16.336]]}, "run_times": ["melt and quench of 2 cells with the learned potential PET-MAD, 64 runs (160 atoms): 2,282 to 7,462 s each on 4 vCPUs (AMD EPYC, Intel Xeon).", "r²SCAN relaxation, 126 runs (160 atoms): 100 to 864 s each on 16 vCPUs (AMD EPYC, Intel Xeon).", "HSE06 single point, 4 runs (160 atoms): 441 to 710 s each on 16 vCPUs (AMD EPYC, Intel Xeon)."]}